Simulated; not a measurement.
{"formula": "Sc4PdPtCu2", "space_group": "R-3m", "property": "orbital make-up of the electronic states", "method": {"name": "r²SCAN, with Löwdin's projections of the states", "program": "our DFT code", "known_error": "In our tests on 61 crystals, our DFT code and VASP agreed within 0.05 eV on a centre and 1 point on a share nine times in ten, but another choice of orbitals often changes a share by 10 to 60% of itself, and typically moves a centre by 0.1 eV, or by 0.3 for an early metal's d and 0.7 for a metal's p."}, "notes": ["Our DFT code projects the states on free atoms' orbitals, made orthogonal by Löwdin's method, and our own script averages over energy, so counts and shares are approximate.", "A shell's centre is the mean energy of the middle 80% of its filled states, over all its element's atoms, and its marks are the means around their 10% and 90% points. Its count includes its share of the bonds, so a formally empty shell has one too.", "Energies are from the Fermi level, and states are counted down to −12 eV, or −17 for Sc 3d. A shell may have gaps between its marks, so its centre is a mean and needn't be a level. Weight in a distant band can pull a mark far out, and the centre too.", "Densities of states are of both spins, and are converged to about 5%, except beside narrow peaks and in dips. Those at the Fermi level are averaged over about 0.1 eV, so beside a steep edge they take in its tail.", "The rest of the states lies in shells that aren't named, such as most elements' outer s, or in no orbital, as between the atoms. Most metals' empty p shells aren't projected on, so their neighbours' counts and shares take in part of that weight.", "The d shell of Sc is wide enough to take in part of the neighbours' states, so its weight in the filled states and at the Fermi level can be too high.", "These states are calculated without spin–orbit coupling, which would split Pt 5d."], "values": {"filled_shells": {"Sc 3d": {"electrons_per_atom": 1.9, "centre_eV": -2.32, "lower_mark_eV": -4.6, "upper_mark_eV": -0.3}, "Pd 4d": {"electrons_per_atom": 9.3, "centre_eV": -3.75, "lower_mark_eV": -4.4, "upper_mark_eV": -2.7}, "Pt 5d": {"electrons_per_atom": 9.0, "centre_eV": -4.0, "lower_mark_eV": -4.7, "upper_mark_eV": -2.7}, "Cu 3d": {"electrons_per_atom": 9.7, "centre_eV": -3.27, "lower_mark_eV": -4.1, "upper_mark_eV": -2.7}}, "states_at_the_fermi_level_per_eV_per_atom": 0.67, "mean_states_per_eV_per_atom_in_ranges_from_the_fermi_level": {"−1.5 to 0 eV": 0.5, "−0.3 to 0 eV": 0.59, "0 to 0.3 eV": 0.64, "0 to 1.5 eV": 1.0}, "shares_at_the_fermi_level_percent": {"Sc 3d": 56, "Cu 3d": 5, "Pd 4d": 4, "Pt 5d": 3, "the rest": 32}, "states_at_the_fermi_level_per_eV_per_atom_of_its_element": {"Sc 3d": 0.75, "Pd 4d": 0.2, "Pt 5d": 0.18, "Cu 3d": 0.13}}, "structure": {"cell": {"a": 4.613, "c": 22.613}, "sites": [["Sc", "6c", 0, 0, 0.1256], ["Sc", "6c", 0, 0, 0.3757], ["Pd", "3a", 0, 0, 0], ["Pt", "3b", 0, 0, 0.5], ["Cu", "6c", 0, 0, 0.2509]], "relaxed_in": "r²SCAN", "starting_structure": "a calculated one from the Alexandria database"}, "ground_state": {"method": "r²SCAN", "program": "our DFT code", "energy_above_hull_meV_per_atom": 3, "magnetic_order": "none"}, "notes_on_the_results": {"notes": ["Within 1.5 eV of the Fermi level the density of states, per eV and atom and averaged over about 0.1 eV, is highest (1.58) at the upper end of that range. Within 1.5 eV of the Fermi level it is lowest (0.27) at −1.40 eV."]}, "run_times": {"this_property": ["Our DFT code, r²SCAN single point with density of states (8 atoms, 9×9×9 k-mesh, 17×17×17 k-mesh for the density of states): 27 s on 16 vCPUs (AMD EPYC)."]}}